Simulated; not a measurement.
{"formula": "Lu2OsPd", "space_group": "P4/mmm", "property": "Bader charges", "method": {"name": "r²SCAN, with Bader's analysis of the density", "program": "our DFT code", "known_error": "In our tests on over 100 crystals, our DFT code's and VASP's mean charges of an element differed by 0.01 e in the median, and by about 0.3 e at most, in perchlorates, where our DFT code's match a calculation with all the electrons."}, "notes": ["A Bader charge is not an oxidation state: in a salt it's usually smaller, and in an alloy it also counts how the atoms share the space.", "Our own script averages the atoms' charges, and gives any maximum of the density on a bond between two like atoms of a non-metal or metalloid to those atoms.", "Electrons between the atoms, as in an electride, count as an atom's unless the density has a maximum there.", "The values leave out spin–orbit coupling."], "caution": "The crystal's structure or ground state is in some doubt; see the notes after the results.", "structure": {"cell": {"a": 3.372, "c": 6.693}, "sites": [["Lu", "2g", 0, 0, 0.2389], ["Os", "1c", 0.5, 0.5, 0], ["Pd", "1d", 0.5, 0.5, 0.5]], "relaxed_in": "r²SCAN", "starting_structure": "a calculated one from the Alexandria database"}, "values": {"mean_charges_e": {"Lu": 1.54, "Os": -1.79, "Pd": -1.28}, "mean_basin_volumes_Å3": {"Lu": 13.8, "Os": 25.1, "Pd": 23.5}}, "ground_state": {"method": "r²SCAN", "program": "our DFT code", "energy_above_hull_meV_per_atom": 0, "magnetic_order": "none"}, "notes_on_the_results": {"notes": ["The remaining notes are on the crystal's structure and ground state.", "Learned potentials relaxed some other structures of this formula and put them higher, and DFT didn't calculate them, so one may still be lower."]}, "run_times": {"this_property": ["Our DFT code, r²SCAN single point with Bader charges (4 atoms, 2,744 k-points): 38 s on 4 vCPUs (Intel Xeon)."]}}